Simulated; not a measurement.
{"formula": "CuScAs2O7", "space_group": "C2", "property": "relaxed structure and formation energy", "method": {"name": "r²SCAN", "program": "dft", "known_error": "On oxides and halides in our tests, it missed measured formation enthalpies by 0.07 eV per atom and volumes by 1% on average. Its competing phases and elements may have used any of our builds. Put on one zero, their energies agreed within 0.13 meV per atom in nine of ten, but about one magnetic run in fifty ended in another state."}, "notes": ["A learned potential took the relaxation's first steps, and DFT finished it. No distortion of lower symmetry was looked for, except any that an order of spins or orbitals brings, so the crystal may be unstable against one.", "The hull is built from a list of measured and predicted phases of these elements, in the same method. Most of those were relaxed by a learned potential and then loosely by DFT, which in a few left the potential's cell as it was.", "In our tests the cohesive energies of 22 transition metals missed by 0.4 eV per atom on average, and a compound carries its elements' errors in proportion.", "A label such as O1 counts that element's sites, in the structure's order.", "Our list of phases has no other structure of this formula, so none was compared.", "r²SCAN binds monovalent Cu in oxides too weakly against divalent Cu and the metal, by about 0.1 eV for each Cu atom in our test against measurement. So it makes Cu₂O unstable against CuO and Cu, though the real one is stable.", "r²SCAN puts Cu's and Ag's filled d levels too high, so such a compound's gap is typically 0.8 to 1.5 eV too narrow, and can close."], "caution": "Some of these results are doubtful; see the notes after them.", "structure": {"cell": {"a": 6.86, "b": 8.476, "c": 4.922, "beta": 103.93}, "sites": [["Cu", "2a", 0, 0, 0], ["Sc", "2a", 0, 0.6251, 0], ["As", "4c", 0.2104, 0.2865, 0.4104], ["O", "2b", 0, 0.2044, 0.5], ["O", "4c", 0.1155, 0.8075, 0.2853], ["O", "4c", 0.1559, 0.4624, 0.2656], ["O", "4c", 0.246, 0.1485, 0.1795]], "relaxed_in": "r²SCAN", "before_relaxation": {"source": "a calculated one from the Open Quantum Materials Database", "space_group": "C2", "cell": {"a": 6.891, "b": 8.523, "c": 4.898, "beta": 103.09}, "sites": [["Cu", "2a", 0, 0, 0], ["Sc", "2a", 0, 0.6167, 0], ["As", "4c", 0.2147, 0.2809, 0.4136], ["O", "2b", 0, 0.1968, 0.5], ["O", "4c", 0.1117, 0.8033, 0.2787], ["O", "4c", 0.1625, 0.4573, 0.2614], ["O", "4c", 0.2499, 0.1378, 0.1829]]}}, "values": {"formation_energy_eV_per_atom": -1.786, "energy_above_hull_meV_per_atom": 60, "cohesive_energy_eV_per_atom": 4.84, "band_gap_eV": 0.57, "gap_is_direct": false, "least_direct_gap_eV": 0.76, "density_g_per_cm3": 4.43, "volume_Å3_per_atom": 12.63, "magnetic_order": "none", "dimensions_of_bonding": 3, "is_polar": true, "nearest_neighbours_Å": {"As–O": 1.66, "Sc–O": 2.02, "Cu–O": 2.12}, "neighbours": {"Cu": "4 O (2 at 2.12 and 2 at 2.17 Å) [CuO₄, with angles of 83, 93, 107 and 148°]", "Sc": "6 O (2 at 2.02, 2 at 2.11 and 2 at 2.14 Å) [ScO₆ octahedron, angles 83 to 99°]", "As": "4 O (1 at 1.66, 2 at 1.69 and 1 at 1.75 Å) [AsO₄ tetrahedron, angles 99 to 119°]", "O1": "2 As at 1.75 Å (133° apart)", "O2 and O4": "1 As at 1.69 Å, 1 Sc at 2.11 to 2.14 Å and 1 Cu at 2.12 to 2.17 Å", "O3": "1 As at 1.66 Å and 1 Sc at 2.02 Å (As–O–Sc 157°)"}, "shortest_distances_of_other_pairs_Å": {"Cu–Sc": 3.18}, "lowest_mixture_of_other_formulas": [{"formula": "ScAsO4", "space_group": "I4_1/amd", "share_of_atoms": 0.545, "formation_energy_eV_per_atom": -2.471, "structure_is_from": "the Materials Project"}, {"formula": "Cu3(AsO4)2", "space_group": "P-1", "share_of_atoms": 0.295, "formation_energy_eV_per_atom": -1.077, "structure_is_from": "the Materials Project"}, {"formula": "CuAs2O4", "space_group": "P4_2/mbc", "share_of_atoms": 0.159, "formation_energy_eV_per_atom": -1.13, "structure_is_from": "the Materials Project"}], "energy_above_that_mixture_meV_per_atom": 60}, "notes_on_the_results": {"notes": ["With a gap as narrow as this crystal's, r²SCAN can put the wrong valley lowest, as it does in Ge.", "Through its 4 O, Cu shares an edge with 1 Sc, and corners with 2 Sc and 4 As. Through its 6 O, Sc shares an edge with 1 Cu, and corners with 2 Cu and 6 As. Through its 4 O, As shares corners with 2 Cu, 3 Sc and 1 As (As–O–As 133°).", "The formation energy is relative to fcc Cu, hcp Sc (ferromagnetic in r²SCAN, unlike the real metal; the moments lower that metal by about 40 meV per Sc atom), black As (not its usual form) and O₂ molecules.", "The relaxed crystal is itself among the listed phases, one from OQMD.", "No moments survive from a start with parallel spins.", "The band gap is indirect, from the zone-boundary point k = (0, 0, 0.5) to Γ. The least direct gap lies at Γ. Here k is in the reciprocal axes of the conventional cell."]}, "run_times": {"relaxation_and_ground_state": ["The learned potential PET-MAD, first guess at the structure, which DFT may not use (11 atoms): 9 s on 4 vCPUs (AMD EPYC).", "r²SCAN single point, 3 runs (11 atoms): from 18 s (75 k-points, spin-polarised) to 30 s (320 k-points) on 4 vCPUs (AMD EPYC), summing to 76 s.", "r²SCAN relaxation (11 atoms, 144 k-points, 7 steps): 14 s on 16 vCPUs (AMD EPYC).", "r²SCAN single point with band energies (11 atoms, 200 k-points, bands at 266 k-points): 18 s on 16 vCPUs (AMD EPYC).", "r²SCAN single point with band energies, 2 runs (11 atoms, 200 k-points): 22 s (bands at 10 k-points) and 23 s (bands at 35 k-points) on 4 vCPUs (AMD EPYC).", "Together these used 17 vCPU-minutes."]}}